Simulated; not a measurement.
{"formula": "HfVAu4", "space_group": "P4/mmm", "property": "plasma frequency and Fermi velocity", "method": {"name": "r²SCAN", "program": "The DFT code and BoltzTraP2 26.3.1", "known_error": "In our tests on 28 metals, its plasma frequencies missed the measured ones by 13% in the median and were mostly too high, most of all in the magnets Fe and FeSn, at 1.7 and 2.6 times the measured."}, "notes": ["BoltzTraP2 interpolated the bands from 1160 irreducible k-points. The sums over the Fermi surface are at 300 K, without spin–orbit coupling, averaged over magnetic domains. The plasma frequency is Drude's, unscreened. All electrons are taken to have one mean free path λ, which isn't calculated. Correlations that make electrons heavier are left out.", "These are the figures of the magnetic order that is given, and can change much with that order.", "The remaining notes are on the crystal's structure and ground state.", "r²SCAN can give a metal moments that are too large, or that the real one lacks, and can choose the wrong order."], "caution": "The crystal's structure or ground state is in some doubt; see the notes after the results.", "structure": {"cell": {"a": 3.503, "c": 8.607}, "sites": [["Hf", "1a", 0, 0, 0], ["V", "1d", 0.5, 0.5, 0.5], ["Au", "2g", 0, 0, 0.3389], ["Au", "2h", 0.5, 0.5, 0.1696]], "relaxed_in": "r²SCAN", "starting_structure": "a calculated one from the Open Quantum Materials Database"}, "values": {"plasma_frequency_eV": 2.94, "rms_fermi_velocity_1e5_m_per_s": 4.04, "resistivity_times_mean_free_path_1e-16_ohm_m2": 25.1, "lowest_plasma_frequency_eV": 1.71, "highest_plasma_frequency_eV": 3.39, "resistivity_times_mean_free_path_along_best_axis_1e-16_ohm_m2": 19.5, "resistivity_times_mean_free_path_along_worst_axis_1e-16_ohm_m2": 58.2}, "ground_state": {"method": "r²SCAN", "program": "dft", "energy_above_hull_meV_per_atom": 8, "magnetic_order": "antiferromagnetic"}, "notes_on_the_results": {"notes": ["The plasma frequency is 3.39 eV in the ab plane and 1.71 along c, with a root mean square of 2.94. On their own k-mesh, these sums have 0.36 states per eV and atom at the Fermi level.", "The resistivity times λ is 19.5 × 10⁻¹⁶ Ω m² in the ab plane and 58.2 along c, with a harmonic mean of 25.1.", "The remaining notes are on the crystal's structure and ground state.", "In its magnetic order, a distortion strains the crystal by up to 0.9%, which is averaged out in the structure that is given."]}, "run_times": {"this_property": ["r²SCAN single point with band energies, 8 runs (12 atoms, 400 k-points, spin-polarised): from 26 s (bands at 70 k-points) to 2.4 min (bands at 320 k-points) on 16 vCPUs, summing to 8.5 min.", "BoltzTraP2, band interpolation and Boltzmann transport, 4 runs (12 atoms, 10 bands): from 4 s (70 irreducible k-points) to 10 s (1,160 irreducible k-points) on 4 vCPUs (Intel Xeon), summing to 25 s.", "Together these used 2.3 vCPU-hours."]}}